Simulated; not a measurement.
{"formula": "SrMoO4", "space_group": "I4_1/a", "property": "the band gap in LAK, TASK, mTASK or HLE17, semilocal stand-ins for a hybrid", "method": {"name": "a meta-GGA made for gaps, starting from the crystal as relaxed in r²SCAN", "program": "VASP 6.6.1", "settings": {"functional": "mTASK"}, "run_in": "mTASK", "in_general": "Each meta-GGA is self-consistent on the ground state's structure and magnetic order, without spin–orbit coupling. In our tests against measured gaps, mean errors for s–p semiconductors and wide-gap insulators were: TASK +0.1 and −0.5 eV, mTASK +0.4 and +0.5, LAK −0.2 and −2.4, HLE17 −0.3 and −1.7, and r²SCAN −0.6 and −2.5. All were low for oxides with empty d shells, and TASK averaged −0.7 in oxides and fluorides. VASP gives the levels, and our own scripts find the band edges. Any check in GPAW calls Libxc through a wrapper of our own for LAK and HLE17, and makes some of its PAW files afresh."}, "structure": {"origin_choice": 2, "cell": {"a": 5.411, "c": 11.987}, "sites": [["Sr", "4a", 0, 0.25, 0.125], ["Mo", "4b", 0, 0.25, 0.625], ["O", "16f", 0.138, 0.0137, 0.7065]], "relaxed_in": "r²SCAN", "starting_structure": "a measured one from the Crystallography Open Database"}, "values": {"band_gap_in_mTASK_in_eV": 4.86, "excess_of_the_least_direct_gap_over_the_band_gap_in_mTASK_in_eV": 0}, "notes_on_the_results": {"notes": ["Band gap in mTASK, by VASP, on the structure that r²SCAN gave: 4.86 eV, direct, at Γ.", "Band gap in r²SCAN itself, by our DFT code in the ground state: 4.16 eV, direct, at Γ."]}, "run_times": {"this_calculation": ["VASP, mTASK ground state and band-edge search (12 atoms, 75 k-points): 2.0 min on 16 vCPUs (AMD EPYC)."]}}